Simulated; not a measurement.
{"formula": "Cu2HgGeTeS3", "space_group": "Cm", "property": "spin–orbit splittings at the band edges", "method": {"name": "r²SCAN with spin–orbit coupling", "program": "dft", "known_error": "In our tests on 11 semiconductors with no atom heavier than tellurium, r²SCAN's split-off energies were typically 5% under the measured ones (in Carrier and Wei, arXiv:cond-mat/0403409), while its gaps are usually too narrow, and its spin splittings have had only one test against measurement (Sakano et al., arXiv:1205.3005)."}, "notes": ["The bands, and so the gap, were made self-consistent with spin–orbit coupling, with no atom moved.", "Coordinates of k are in the reciprocal axes of the conventional cell.", "The remaining notes are on the crystal's structure and ground state.", "r²SCAN puts Cu's and Ag's filled d levels too high, so such a compound's gap is typically 0.6 to 1.1 eV too narrow, and can close."], "caution": "Some of these results are doubtful; see the notes after them.", "structure": {"cell": {"a": 8.054, "b": 8.013, "c": 6.686, "beta": 125.65}, "sites": [["Cu", "4b", 0, 0.223, 0], ["Hg", "2a", 0.4894, 0, 0.4715], ["Ge", "2a", 0.9614, 0, 0.4617], ["Te", "2a", 0.3535, 0, 0.764], ["S", "2a", 0.8818, 0, 0.7364], ["S", "4b", 0.3461, 0.2755, 0.2049]], "relaxed_in": "r²SCAN", "starting_structure": "a calculated one from the Open Quantum Materials Database"}, "values": {"r²SCAN_gap_without_the_coupling_eV": 0.2, "r²SCAN_gap_with_the_coupling_eV": 0.17, "valence_top_at": "near k = (0.01, 0.03, −0.01)", "conduction_bottom_at": "near k = (0, 0.02, 0)", "valence_spin_splitting_meV": 75, "valence_spin_splitting_coefficient_α_eV_Å": 1.8, "conduction_spin_splitting_meV": 28, "conduction_spin_splitting_coefficient_α_eV_Å": 1.2}, "ground_state": {"method": "r²SCAN", "program": "dft", "energy_above_hull_meV_per_atom": 73, "magnetic_order": "none"}, "notes_on_the_results": {"notes": ["r²SCAN's gap with the coupling, 0.17 eV, is well under HSE06's with spin–orbit coupling, 0.79, which can make the spin splittings many times too large.", "Without the coupling, the valence edge at Γ has three levels within 154 meV. With it, the second pair of levels there lies 77 meV lower than the first, and the third 177 meV lower. The closest fit to one threefold level has a split-off energy of 76 meV, with the reverse of the coupling's sign in p orbitals. That doesn't count as a value, since unrelated levels can fit an energy so far under their spread by chance.", "Without the coupling, the conduction edge isn't a threefold level that lies clear of the other bands, so it gets no split-off energy.", "Spins at the valence edge: the band's two branches lie 75 meV apart. The edge lies 0.027 Å⁻¹ from Γ, where time reversal makes them meet, and 22 meV higher than the band there. Near Γ they part by 2αk, with a linear coefficient α of 1.82 eV Å along [0 1 0], 0.58 roughly along [1 0 0], and next to nothing at right angles to both. The spins keep mostly to one axis, along [1 0 −3]. Their component along it makes up 97% of their squared length, with each direction of k weighted by its splitting squared. But the spin–orbit field that splits the branches keeps less to one axis than the spins do, since they follow it more fully along some axes than along others. The field's share, which is the largest α² over the sum of α² along α's three principal axes, is 91%, and counts as the overall share. Rashba's pattern makes up 63% of the spins' squared length, with the same weights.", "Spins at the conduction edge: the band's two branches lie 28 meV apart. The edge lies 0.012 Å⁻¹ from Γ, where time reversal makes them meet, and 7.2 meV lower than the band there. Near Γ they part by 2αk, with a linear coefficient α of 1.22 eV Å along [0 1 0], 0.86 roughly along [1 0 0], and next to nothing at right angles to both. The spins circle round the point at right angles to k, in Rashba's pattern. Their component along any one axis makes up at most 69% of their squared length, with each direction of k weighted by its splitting squared. Rashba's pattern makes up 96% of the spins' squared length, with the same weights."]}, "run_times": {"this_property": ["r²SCAN+SOC single point with band energies (8 atoms, 80 k-points, with a search for the band edges over many further k-points): 39 s on 16 vCPUs (AMD EPYC)."]}}